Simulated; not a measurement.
{"formula": "CaGeO3", "space_group": "P-1", "property": "point defect", "of": {"defect": "interstitial Ca"}, "method": {"name": "r²SCAN supercell at one k-point, searched from several starting structures in PBEsol, relaxed in VASP, given its energies by single points in our DFT code, corrected for its size, and set against HSE06's band edges", "program": "VASP 6.6.1 for the supercells' structures, with our DFT code for their energies, our DFT code for the band edges and the permittivity, and pydefect 0.10.1 for the correction", "known_error": "This sort of defect wasn't checked systematically, but donors' levels deeper than 0.1 eV were 0.4 eV from measured ones on average, and anion vacancies' 0.6 eV; formation energies were 0.5 eV off for Schottky and Frenkel pairs, nearly all in halides, and a like calculation of neutral oxygen vacancies was 0.8 eV off. All those tests but the oxygen vacancies' had VASP's energies for the supercells, and not our DFT code's. The cells weren't relaxed again in our DFT code, which would usually change the energies only slightly."}, "notes": ["Charges from +2 to 0 were calculated, in a supercell of 90 atoms whose images lie 10.7 Å apart. There, at one mean-value k-point, away from Γ, VASP relaxed seven defect structures with PBEsol, and then, with r²SCAN, the best at each charge that the defect held. A relaxation stops, often at its first step in the second functional, once it is predicted to gain under 4 meV more in the first or 8 meV in the second, and that gain is counted. One that runs out of steps may have up to 50 meV left. The size correction (after Kumagai and Oba) uses a static permittivity of 8.3 to 14.5 by axis.", "Only its likeliest places were calculated, so a lower one may have been missed. Only the nearest neighbours are listed, so longer bonds may be left out. HSE06 often makes so wide a gap too narrow, by a few tenths of an eV or, in the widest, by over 2 eV, so levels may lie further from one edge or both than is given, and one just inside the true gap may be missed. The edges' error also passes into the formation energies of charged states, and of those with a shallow or localised carrier.", "The remaining notes are on the crystal's structure and ground state.", "A crystal with this formula and space group has been made, but this one began from another, predicted structure, and needn't have the same arrangement of atoms.", "The gap in r²SCAN is typically 20 to 30% too narrow, by our tests."], "caution": "Some of these results are doubtful; see the notes after them.", "structure": {"cell": {"a": 6.835, "b": 6.846, "c": 9.399, "alpha": 84.84, "beta": 70.65, "gamma": 77.32}, "sites": [["Ca", "2i", 0.0652, 0.4325, 0.1678], ["Ca", "2i", 0.2436, 0.2746, 0.4924], ["Ca", "2i", 0.2821, 0.8932, 0.8681], ["Ge", "2i", 0.1505, 0.9091, 0.2162], ["Ge", "2i", 0.2781, 0.7748, 0.4965], ["Ge", "2i", 0.4786, 0.4427, 0.8093], ["O", "2i", 0.0288, 0.2451, 0.7408], ["O", "2i", 0.0905, 0.1015, 0.0964], ["O", "2i", 0.0947, 0.6247, 0.5651], ["O", "2i", 0.1984, 0.9793, 0.3776], ["O", "2i", 0.2246, 0.5455, 0.9171], ["O", "2i", 0.3617, 0.8837, 0.6165], ["O", "2i", 0.3737, 0.3717, 0.2286], ["O", "2i", 0.4096, 0.7788, 0.104], ["O", "2i", 0.4803, 0.358, 0.634]], "relaxed_in": "r²SCAN", "starting_structure": "a calculated one from the Alexandria database"}, "values": {"host_band_gap_eV": 5.22, "stable_charges": null, "transition_levels": [{"charges": "+2/+1", "above_valence_band_eV": null, "below_conduction_band_eV": null}, {"charges": "+1/0", "above_valence_band_eV": null, "below_conduction_band_eV": null}], "formation_energy_with_fermi_level_at_valence_band_top_eV": {"+2": -3.64, "+1": null, "0": 4.21}, "formation_energy_with_fermi_level_in_mid_gap_eV": 1.58, "growth_for_these_energies": {"favours_the_defect": "most", "chemical_potentials_from_elements_at_0_K_eV": {"Ca": -4.17}, "in_equilibrium_with": ["the phases into which the crystal would decompose, in its place", "elemental Ge", "solid CaGe₂O₅ from the Materials Project", "solid Ca₂GeO₄ from the Materials Project"]}, "opposite_growth": {"chemical_potentials_from_elements_at_0_K_eV": {"Ca": -5.89}, "in_equilibrium_with": ["the phases into which the crystal would decompose, in its place", "O₂ gas at 1000 K and 1 bar", "solid CaGe₂O₅ from the Materials Project", "solid Ca₂GeO₄ from the Materials Project"], "adds_to_formation_energy_eV": 1.72}, "unpaired_electrons": {"+2": 0, "+1": 1, "0": 0}}, "ground_state": {"method": "r²SCAN", "program": "our DFT code", "energy_above_hull_meV_per_atom": 21, "magnetic_order": "none"}, "notes_on_the_results": {"notes": ["Aligned by the mean electrostatic potential, HSE06's valence-band top lies 0.78 eV below r²SCAN's, and its conduction-band bottom 0.32 eV above r²SCAN's, whose gap is 4.13 eV with the supercell's settings. Unless it is said below, a deep level stays put while those edges move, so its depth changes by that edge's shift.", "The formation energies and levels are from single points in our DFT code with r²SCAN, at the same k-point, on the structures that VASP relaxed: the perfect cell's and the defect's at charges of +2, +1 and 0, and also as the trapped electron distorts it. The elements' energies are our DFT code's too, as the chemical potentials are. The structures, the spins, the orbitals that decide which states count and the relaxation that follows a capture are VASP's. So are r²SCAN's own gap and band edges above.", "The charges' crossing (+2/0) lies 3.92 eV above the valence-band top.", "At a charge of +2, it has 6 O at 2.21 to 2.54 Å, and 2 Ca atoms have moved 0.7 to 0.9 Å away from it. At a charge of 0, it has 5 O at 2.24 to 2.37 Å, and 2 O atoms have moved 0.7 to 0.9 Å off their sites. At a charge of +1 the defect has the localised electron. 36% of its orbital is on one Ge, with 47% in all on three O nearby. The Ge's 4 bonds to O, of 1.72 to 1.84 Å, lengthen by between 0.05 and 0.36 Å. The Ge moves 0.26 Å relative to those neighbours.", "These energies put the crystal 12 meV per atom above its competing phases of other formulas, which is within the functional's error, so it is taken as level with them, which narrows the chemical potentials' range or fixes them. From its element at 0 K, whatever else that would form, it costs 4.17 eV less.", "The following capture's numbers are only for information, and aren't settled, since the energy of one of its two charges isn't. At a charge of +1 the defect can capture a hole from the valence-band top, which frees 3.78 eV. The atoms then move, by 4.4 amu^½ Å in mass-weighted distance, and give 2.11 eV to phonons, so the emission peaks at 1.67 eV. Of that relaxation, 0.36 eV is the correction for the cell's size, mostly for the ions' polarisation beyond it. The motion and its forces are only those within the cell. By the forces that set off that motion, the phonons' mean energy is 48 meV, and so the Huang–Rhys factor is 44. That makes the band 0.75 eV wide at half its height in the cold, and 0.88 eV at 300 K. The two states' parabolas cross 0.33 eV up, which is the classical barrier to capture without light. Any error in HSE06's gap passes into these energies.", "No run was made at a negative charge, since the search stops where PBEsol shows no level of the defect's own for more electrons, so such a state isn't ruled out.", "At a charge of +1 the electron is loosely trapped. In our tests such ones came out up to 1.1 eV deeper than in HSE06, so that charge's energy and levels aren't settled.", "These numbers aren't settled, and are only for information. The charges that came out stable are +2, +1 and 0. With the Fermi level at the valence-band top, the formation energy came out at 0.14 eV at a charge of +1. A localised carrier's energy is from an orbital of the distorted cell without it, and moves with its band edge from r²SCAN to HSE06. Counted from the valence-band top, the runs put the level (+2/+1) at 3.78 eV and the level (+1/0) at 4.06 eV.", "O₂ is taken as no richer than at 1000 K and 1 bar, and all else is at 0 K. With the Fermi level less than 1.82 eV above the valence-band top its energy is below zero, so it would form until it had pushed the Fermi level back.", "The remaining notes are on the crystal's structure and ground state.", "The crystal lies 21 meV per atom above another structure of this formula, one from the Materials Project in space group I4_1/a."]}, "run_times": {"this_property": ["Our DFT code, r²SCAN single point (30 atoms, 24 k-points): 34 s on 4 vCPUs (Intel Xeon).", "Our DFT code, HSE06 single point with band energies (30 atoms, 18 k-points, bands at 3 k-points): 4.2 min on 16 vCPUs (Intel Xeon).", "Our DFT code, r²SCAN single point with band energies (30 atoms, 60 k-points, bands at 4 k-points): 9 s on 16 vCPUs (AMD EPYC).", "Our DFT code, r²SCAN DFPT Γ-point phonons, permittivity and Born charges with their ground state (30 atoms, 24 k-points, further k-points of its own for the field's response): 79 s on 16 vCPUs (AMD EPYC).", "pydefect, finite-size charge corrections, 12 runs: 2 to 5 s each on 4 vCPUs (AMD EPYC), summing to 36 s.", "Our DFT code, r²SCAN single point, 5 runs (1 k-point): from 31 s (90 atoms) to 3.0 min (91 atoms, spin-polarised, charged cell) on 4 vCPUs (Intel Xeon), summing to 6.2 min.", "Our DFT code, r²SCAN single point with band energies (30 atoms, 60 k-points, bands at 13 k-points): 2.3 min on 4 vCPUs (Intel Xeon).", "Its runs, timed or not, include those on the perfect crystal, and any on an element, but not those behind its hull of competing phases."]}}